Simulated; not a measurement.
{"formula": "Ba2NiOsO6", "space_group": "Fm-3m", "property": "Bader charges", "method": {"name": "r²SCAN+U (U = 2.4 eV on Ni), with Bader's analysis of the density", "program": "our DFT code", "known_error": "In our tests on over 100 crystals, our DFT code's and VASP's mean charges of an element differed by 0.01 e in the median, and by about 0.3 e at most, in perchlorates, where our DFT code's match a calculation with all the electrons."}, "notes": ["A Bader charge is not an oxidation state: in a salt it's usually smaller, and in an alloy it also counts how the atoms share the space.", "Our own script averages the atoms' charges, and gives any maximum of the density on a bond between two like atoms of a non-metal or metalloid to those atoms.", "Electrons between the atoms, as in an electride, count as an atom's unless the density has a maximum there.", "The values leave out spin–orbit coupling.", "The remaining notes are on the crystal's structure and ground state.", "The magnetic orders were compared without spin–orbit coupling, which is strong on Os, and can change which is lowest.", "r²SCAN+U can choose the wrong magnetic order, or give one to a crystal that really has none."], "caution": "The crystal's structure or ground state is in some doubt; see the notes after the results.", "values": {"mean_charges_e": {"Ba": 1.6, "Ni": 1.41, "Os": 2.48, "O": -1.18}, "mean_basin_volumes_Å3": {"Ba": 20.7, "Ni": 8.7, "Os": 9.8, "O": 11.8}}, "structure": {"cell": {"a": 8.053}, "sites": [["Ba", "8c", 0.25, 0.25, 0.25], ["Ni", "4a", 0, 0, 0], ["Os", "4b", 0.5, 0.5, 0.5], ["O", "24e", 0.2601, 0, 0]], "relaxed_in": "r²SCAN+U (U = 2.4 eV on Ni)", "starting_structure": "a calculated one from the Open Quantum Materials Database"}, "ground_state": {"method": "r²SCAN+U", "program": "our DFT code", "energy_above_hull_meV_per_atom": 0, "magnetic_order": "ferromagnetic"}, "notes_on_the_results": {"notes": ["The remaining notes are on the crystal's structure and ground state.", "The Os ions lie on a symmetry axis and, by a rough count from the net moment, may have their d level partly filled. Uniform strains that split it led to no clearly lower state, but no run started from a Jahn–Teller distortion that alternates from ion to ion. So r²SCAN+U could have missed a gap that needs such a distortion, or an order of the orbitals or charges.", "The crystal comes out as a metal with its U, which suits insulators: a U favours moments, and an order of charges or orbitals that would open a gap can be missed."]}, "run_times": {"this_property": ["Our DFT code, r²SCAN+U single point with Bader charges (10 atoms, 864 k-points, spin-polarised): 42 s on 4 vCPUs (AMD EPYC)."]}}